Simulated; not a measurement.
{"formula": "RbBi2", "space_group": "Fd-3m", "property": "relaxed structure and ground state", "method": {"name": "RPBE", "program": "dft", "in_general": "The crystal is relaxed with density functional theory in a plane-wave PAW code, using RPBE, a GGA functional, with spin. DFT starts from a learned potential's guess (PET-MAD or PET-OMat) where that lies near the starting structure, and from the starting structure too where the guess goes far. A few collinear magnetic orders are tried wherever a moment survives, and the relaxation keeps the starting symmetry unless such an order lowers it. All this is at 0 K, for perfectly ordered crystals, without zero-point energy, spin–orbit coupling, a Hubbard U or long-range dispersion forces."}, "structure": {"origin_choice": 2, "cell": {"a": 9.846}, "sites": [["Rb", "8a", 0.125, 0.125, 0.125], ["Bi", "16d", 0.5, 0.5, 0.5]], "relaxed_in": "RPBE", "starting_structure": "a calculated one from the Materials Project", "before_relaxation": {"space_group": "Fd-3m", "origin_choice": 2, "cell": {"a": 9.603}, "sites": [["Rb", "8a", 0.125, 0.125, 0.125], ["Bi", "16d", 0.5, 0.5, 0.5]]}}, "values": {"volume_Å3_per_atom": 39.77, "density_g_per_cm3": 7.01, "formation_energy_eV_per_atom": -0.279, "band_gap_eV": 0.0, "magnetic_order": "none"}, "notes_on_the_results": {"notes": ["Relaxed RbBi₂: space group Fd-3m, 6 atoms in the primitive cell, 39.77 Å³ per atom, 7.01 g/cm³", "Neighbours: Rb has 12 Bi at 4.08 Å and 4 Rb at 4.26 Å. Bi has 6 Bi at 3.48 Å and 6 Rb at 4.08 Å.", "Formation energy: −0.279 eV per atom, from bcc Rb (space group Im-3m) and rhombohedral Bi (space group R-3m).", "The final k-mesh (8×8×8) was chosen by PBEsol single points, as the coarsest of those tried that came within 3 meV per atom and 0.03 GPa of a run with 24,389 points. A metal's energy can swing from one mesh to the next, so the next finer ones needn't come as near.", "Magnetism: no moments. No lower state came from starting with parallel or opposed spins.", "Band gap (RPBE): none, so it is a metal. The density of states at the Fermi level, averaged over about 0.1 eV, is 0.46 per eV per atom. It comes from the bands on a denser k-mesh, of about 3,000 points, which leaves it uncertain by about 5%."]}, "run_times": {"this_calculation": ["RPBE single point, 8 runs: from 3 s (6 atoms, 5×5×5 k-mesh, spin-polarised, light settings) to 12 s (12 atoms, 64 k-points, spin-polarised, light settings) on 4 vCPUs (AMD EPYC), summing to 52 s.", "RPBE relaxation, 2 runs (6 atoms, 4 steps): 6 s (6×6×6 k-mesh) and 14 s (8×8×8 k-mesh) on 4 vCPUs.", "PBEsol single point, 5 runs (6 atoms): from 8 s (7×7×7 k-mesh) to 2.7 min (29×29×29 k-mesh) on 4 vCPUs (Intel Xeon), summing to 3.4 min.", "RPBE single point with band energies (6 atoms, 8×8×8 k-mesh, bands at 132 k-points): 12 s on 4 vCPUs (Intel Xeon).", "Together these used 19 vCPU-minutes."]}}